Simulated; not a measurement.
{"material": "amorphous SiO₂ on monolayer WS₂", "family": "amorphous insulators on monolayer channels", "design": {"channel": "WS2", "host": "Si", "guest": "Si", "share": 0.1, "nitrogen": 0}, "what": "one periodic stack of amorphous SiO₂ and monolayer WS₂, with two interfaces", "formula": "W12H8O88S24Si42", "method": "A stack is periodic, with one perfect trigonal prismatic sheet of 12 formula units between the two faces of a film of the insulator. The film was melted and quenched alone by the learned potential PET-MAD, with every mass set to 25 u, and four hydrogens on each face, which extra anions balance (two H₂O in an oxide). Restraints kept it within 21 Å, the anions apart, and each hydrogen on an anion near its face. That potential, with D3's dispersion, laid the sheet on the film and set the stack's height. Then r²SCAN+rVV10 relaxed its atoms for up to about eight steps at Γ, and r²SCAN at one other k-point lined up the sheet and the film's middle by the potentials at their atoms. The insulator's edges are medians over 6 cells of the glass alone, which PET-MAD quenched and r²SCAN relaxed. They are from PBE0 with 1/ε∞ of exact exchange, in one snapshot of PET-MAD's zero-point and 300 K vibrations. The sheet is cut from the 2H crystal, as r²SCAN+rVV10 relaxes that. Its edges are the free sheet's in HSE06, each moved as spin–orbit coupling moves r²SCAN's. The code is our DFT code, but for the crystal, the spin–orbit shifts and the glass's ε∞, which are VASP's.", "check_against_measurements": {"summary": "This method failed its check, against 20 barriers for holes by photoemission on MoS₂ and WS₂ of one or more layers. A change of insulator was 1.31 eV off (root mean square), where 0.5 was allowed and predicting no change gives 1.28. The values were 1.0 eV off, and the worst, one each of TiO₂ and ZnO, 2.5 eV. Three changes of channel on silica were 0.95 eV off, against 0.57. Six conduction edges by internal photoemission were from 0.4 eV too low to 1.4 eV too high. These figures are from before hydrogen was tethered to the anions in the melt. The channel's gap, which the barrier for electrons subtracts, is unchecked, as are the density, the permittivity and the bonds.", "properties": {}}, "caveats": ["The barriers rest on the dipoles of the film's faces, which the potential and the assumed amount of hydrogen set, and the standard errors leave that out. The potential feels no long-range field, and nothing keeps a film unpolarised. So a stack's barriers are for the film's middle, between faces whose own can differ by 2 eV. An insulator that is grown on a sheet may meet it quite differently, and its screening of the sheet's gap isn't included.", "A stack has a gap if r²SCAN gives it over 0.3 eV at its one k-point. The others are averaged in, and the mean is unsound if they are the majority.", "By our own rule, a cell is partly crystallised if its cations' strongest Bragg peak is over half a perfect crystal's. Glassy ones have 0.15 to 0.4 of it, and some lie between.", "The hybrid's gaps of these glasses can miss those of real films by about 2 eV either way. Silica's is 9.9 eV against a measured 8.9 (Afanas'ev and Stesmans, 2000).", "The quick quench leaves defects in some films, such as molecules of water, or silicon with under four anions."], "against_photoemission": "In this design's mean, the barrier for holes is 0.62 eV above one group's measured value. In this design's estimate for four sheets, against channels of more than one layer, the insulator's conduction edge over the channel's valence edge is 0.86 eV above one group's measured value, and the barrier for holes is 0.50 eV above one group's measured value.", "this_stack": {"electron_barrier_ev": 4.682, "hole_barrier_ev": 3.058, "r2scan_gap_at_one_k_point_ev": 0.038}, "mean_of_all_stacks": {"electron_barrier_ev": 3.15, "hole_barrier_ev": 4.59, "percent_with_a_gap": 81.25}, "partly_crystallised": false, "strongest_bragg_peak_of_the_cations": 0.265, "closest_pair_across_without_hydrogen": {"atoms": "S–Si", "angstrom": 2.35}, "hydrogens_on_no_anion": 0, "quench_ps": 14.1, "structure_from_learned_potential": {"lattice_angstrom": [[10.97, 0.0, 0.0], [-5.485, 9.5, 0.0], [0.0, 0.0, 27.004]], "sites_fractional": [["W", 0.1636, 0.6691, 0.0463], ["S", 0.8299, 0.3352, 0.988], ["S", 0.8307, 0.3371, 0.1037], ["W", 0.3285, 0.002, 0.0462], ["S", 0.9972, 0.669, 0.988], ["S", 0.9945, 0.669, 0.1025], ["W", 0.1618, 0.1684, 0.0456], ["S", 0.8265, 0.8341, 0.9889], ["S", 0.8305, 0.837, 0.1046], ["W", 0.3292, 0.5016, 0.0476], ["S", 0.9958, 0.1691, 0.9877], ["S", 0.9973, 0.1701, 0.1039], ["W", 0.4955, 0.8363, 0.0473], ["S", 0.1657, 0.5036, 0.9887], ["S", 0.1622, 0.5028, 0.1047], ["W", 0.4949, 0.3343, 0.0466], ["S", 0.1627, 0.0021, 0.9876], ["S", 0.1618, 0.0028, 0.1036], ["W", 0.6626, 0.6684, 0.0479], ["S", 0.3298, 0.3372, 0.9886], ["S", 0.3285, 0.334, 0.1048], ["W", 0.8305, 0.0031, 0.0466], ["S", 0.4962, 0.6674, 0.9908], ["S", 0.4956, 0.6685, 0.1058], ["W", 0.6628, 0.1701, 0.0466], ["S", 0.3293, 0.8351, 0.9892], ["S", 0.3284, 0.836, 0.1047], ["W", 0.83, 0.5015, 0.0454], ["S", 0.4962, 0.1689, 0.9884], ["S", 0.4948, 0.168, 0.1041], ["W", 0.9955, 0.8365, 0.0457], ["S", 0.6617, 0.5028, 0.989], ["S", 0.6616, 0.4995, 0.1046], ["W", 0.9975, 0.336, 0.046], ["S", 0.6632, 0.0032, 0.9898], ["S", 0.6632, 0.0038, 0.1045], ["Si", 0.4286, 0.1717, 0.7226], ["O", 0.4602, 0.9157, 0.8274], ["O", 0.775, 0.0927, 0.5857], ["Si", 0.8399, 0.2111, 0.5427], ["O", 0.7756, 0.5041, 0.6248], ["Si", 0.0816, 0.8967, 0.5905], ["O", 0.778, 0.8612, 0.2671], ["O", 0.404, 0.6927, 0.361], ["O", 0.383, 0.5789, 0.6069], ["O", 0.3808, 0.1467, 0.6652], ["Si", 0.8168, 0.6694, 0.6231], ["O", 0.516, 0.6629, 0.5233], ["O", 0.7195, 0.6708, 0.5783], ["Si", 0.9805, 0.8195, 0.408], ["Si", 0.7182, 0.2823, 0.7566], ["O", 0.1984, 0.2131, 0.8429], ["O", 0.7015, 0.0407, 0.2315], ["O", 0.9144, 0.7217, 0.2581], ["O", 0.8585, 0.8385, 0.7895], ["Si", 0.2611, 0.1369, 0.8119], ["O", 0.833, 0.4358, 0.776], ["Si", 0.6198, 0.0038, 0.6119], ["O", 0.5842, 0.9015, 0.4325], ["Si", 0.3792, 0.2524, 0.5174], ["O", 0.675, 0.6351, 0.2103], ["Si", 0.9372, 0.5752, 0.4808], ["Si", 0.1075, 0.253, 0.5059], ["Si", 0.2013, 0.3131, 0.3977], ["Si", 0.0091, 0.8594, 0.772], ["O", 0.1434, 0.3973, 0.8665], ["Si", 0.3953, 0.1045, 0.6096], ["Si", 0.6531, 0.4648, 0.4545], ["O", 0.3275, 0.2063, 0.7564], ["O", 0.6333, 0.8093, 0.8366], ["Si", 0.9402, 0.932, 0.6735], ["O", 0.855, 0.1105, 0.3118], ["Si", 0.6091, 0.1151, 0.2467], ["Si", 0.2866, 0.9589, 0.2655], ["O", 0.0817, 0.5709, 0.4792], ["O", 0.0223, 0.0919, 0.5212], ["O", 0.5314, 0.0881, 0.4678], ["O", 0.1925, 0.7949, 0.2861], ["O", 0.4587, 0.6339, 0.7024], ["Si", 0.2447, 0.6955, 0.4827], ["O", 0.1764, 0.4505, 0.6739], ["Si", 0.7774, 0.9188, 0.8083], ["O", 0.4219, 0.2329, 0.5724], ["O", 0.6317, 0.4837, 0.3956], ["O", 0.2585, 0.6907, 0.6555], ["Si", 0.2446, 0.0639, 0.3625], ["Si", 0.6941, 0.629, 0.3652], ["O", 0.1132, 0.9094, 0.3723], ["Si", 0.0713, 0.7579, 0.2432], ["Si", 0.8704, 0.4739, 0.585], ["Si", 0.7605, 0.707, 0.2617], ["Si", 0.1832, 0.545, 0.843], ["O", 0.3633, 0.4422, 0.4093], ["O", 0.0092, 0.4911, 0.6114], ["O", 0.0644, 0.633, 0.2095], ["O", 0.5415, 0.8511, 0.5869], ["O", 0.0116, 0.3064, 0.534], ["O", 0.6425, 0.2431, 0.2089], ["O", 0.7835, 0.8634, 0.5125], ["O", 0.7766, 0.1311, 0.4897], ["O", 0.0374, 0.9179, 0.7153], ["Si", 0.7636, 0.0575, 0.7111], ["Si", 0.4803, 0.7896, 0.8483], ["O", 0.7, 0.614, 0.4808], ["O", 0.6421, 0.7316, 0.387], ["Si", 0.4768, 0.0586, 0.8058], ["O", 0.9891, 0.7427, 0.6152], ["Si", 0.8266, 0.0256, 0.2592], ["O", 0.4404, 0.0072, 0.2432], ["O", 0.6058, 0.9308, 0.3376], ["Si", 0.5311, 0.5156, 0.1846], ["Si", 0.6769, 0.7, 0.525], ["Si", 0.1036, 0.5469, 0.6612], ["O", 0.1372, 0.9712, 0.8046], ["O", 0.1024, 0.2603, 0.4459], ["O", 0.0297, 0.8723, 0.5328], ["O", 0.5153, 0.3477, 0.4827], ["O", 0.8624, 0.7233, 0.3684], ["O", 0.301, 0.0973, 0.4905], ["O", 0.639, 0.9924, 0.6702], ["O", 0.4344, 0.4172, 0.2301], ["O", 0.2799, 0.8521, 0.4636], ["O", 0.3887, 0.1156, 0.8372], ["O", 0.0068, 0.5582, 0.7034], ["O", 0.807, 0.7694, 0.6654], ["Si", 0.6591, 0.0689, 0.4474], ["Si", 0.9491, 0.936, 0.5013], ["O", 0.2722, 0.3155, 0.5205], ["O", 0.2023, 0.1855, 0.3687], ["O", 0.3151, 0.632, 0.4466], ["O", 0.305, 0.707, 0.5376], ["O", 0.3531, 0.6393, 0.8327], ["O", 0.1645, 0.9243, 0.222], ["O", 0.6424, 0.1808, 0.8043], ["Si", 0.3656, 0.0219, 0.4563], ["O", 0.6531, 0.1721, 0.3033], ["O", 0.7883, 0.3204, 0.5587], ["O", 0.5961, 0.2918, 0.7248], ["O", 0.4737, 0.8007, 0.9089], ["O", 0.4216, 0.0327, 0.7482], ["O", 0.0299, 0.9897, 0.6219], ["Si", 0.5576, 0.8146, 0.3809], ["O", 0.7339, 0.1535, 0.3957], ["O", 0.7206, 0.9702, 0.7618], ["O", 0.7922, 0.4458, 0.4574], ["O", 0.1367, 0.6276, 0.8837], ["Si", 0.3121, 0.5574, 0.3956], ["O", 0.9048, 0.5811, 0.5384], ["O", 0.1658, 0.4293, 0.3704], ["O", 0.8758, 0.0447, 0.8461], ["O", 0.6657, 0.604, 0.306], ["Si", 0.989, 0.5618, 0.7626], ["O", 0.5253, 0.077, 0.6026], ["O", 0.7963, 0.2164, 0.723], ["O", 0.3644, 0.0751, 0.3998], ["O", 0.1067, 0.5415, 0.7909], ["O", 0.964, 0.9326, 0.4414], ["O", 0.2493, 0.9641, 0.5933], ["Si", 0.3367, 0.5912, 0.6642], ["O", 0.9679, 0.0967, 0.2254], ["O", 0.8941, 0.0456, 0.6882], ["O", 0.9847, 0.7137, 0.4474], ["Si", 0.432, 0.6984, 0.5653], ["O", 0.2982, 0.0732, 0.3057], ["Si", 0.7168, 0.0992, 0.3396], ["O", 0.0014, 0.7095, 0.7776], ["H", 0.7373, 0.2952, 0.1965], ["H", 0.3416, 0.3408, 0.2243], ["H", 0.0182, 0.0457, 0.2226], ["H", 0.018, 0.6168, 0.1777], ["H", 0.9783, 0.0986, 0.8429], ["H", 0.552, 0.8866, 0.9211], ["H", 0.1291, 0.7042, 0.8698], ["H", 0.175, 0.3262, 0.8547]]}, "structure_after_r2scan": {"lattice_angstrom": [[10.97, 0.0, 0.0], [-5.485, 9.5, 0.0], [0.0, 0.0, 27.004]], "sites_fractional": [["W", 0.1688, 0.6611, 0.0446], ["S", 0.8345, 0.3285, 0.9861], ["S", 0.8353, 0.3286, 0.1028], ["W", 0.3331, 0.9939, 0.0443], ["S", 0.0006, 0.6599, 0.9862], ["S", 0.9998, 0.6613, 0.101], ["W", 0.1658, 0.1602, 0.0437], ["S", 0.8305, 0.8263, 0.9868], ["S", 0.8378, 0.8318, 0.1032], ["W", 0.3344, 0.4938, 0.047], ["S", 0.9993, 0.1607, 0.9859], ["S", 0.0005, 0.1612, 0.1023], ["W", 0.5001, 0.8283, 0.0456], ["S", 0.1709, 0.4946, 0.9872], ["S", 0.165, 0.494, 0.1036], ["W", 0.4991, 0.3273, 0.0459], ["S", 0.1667, 0.9943, 0.9855], ["S", 0.1659, 0.9939, 0.1019], ["W", 0.6675, 0.6611, 0.0469], ["S", 0.3349, 0.3301, 0.9869], ["S", 0.3296, 0.3225, 0.1034], ["W", 0.8331, 0.9947, 0.0449], ["S", 0.5008, 0.6599, 0.9891], ["S", 0.5017, 0.6566, 0.1078], ["W", 0.6672, 0.163, 0.0451], ["S", 0.3357, 0.8276, 0.9866], ["S", 0.3325, 0.8282, 0.1032], ["W", 0.8335, 0.4934, 0.0441], ["S", 0.5003, 0.1625, 0.9867], ["S", 0.4981, 0.1583, 0.103], ["W", 0.9996, 0.828, 0.0439], ["S", 0.6653, 0.4952, 0.9877], ["S", 0.6616, 0.4919, 0.1064], ["W", 0.0012, 0.3281, 0.0444], ["S", 0.6654, 0.9951, 0.9877], ["S", 0.6676, 0.9966, 0.1033], ["Si", 0.4184, 0.1592, 0.724], ["O", 0.4325, 0.8674, 0.8167], ["O", 0.7848, 0.1102, 0.5872], ["Si", 0.8468, 0.2226, 0.5421], ["O", 0.7761, 0.51, 0.6234], ["Si", 0.0884, 0.9042, 0.5918], ["O", 0.7823, 0.8755, 0.2664], ["O", 0.4043, 0.7033, 0.362], ["O", 0.4011, 0.6191, 0.6144], ["O", 0.3736, 0.1518, 0.6667], ["Si", 0.8213, 0.6762, 0.6224], ["O", 0.5169, 0.6697, 0.5264], ["O", 0.7266, 0.682, 0.5778], ["Si", 0.9854, 0.8319, 0.4083], ["Si", 0.7062, 0.2606, 0.7594], ["O", 0.2315, 0.2107, 0.8535], ["O", 0.7127, 0.0609, 0.232], ["O", 0.9251, 0.7413, 0.2554], ["O", 0.8417, 0.8174, 0.7874], ["Si", 0.2577, 0.1147, 0.8167], ["O", 0.8205, 0.4133, 0.7808], ["Si", 0.6275, 0.0185, 0.6112], ["O", 0.5907, 0.9098, 0.4324], ["Si", 0.3852, 0.2619, 0.518], ["O", 0.6914, 0.6604, 0.2054], ["Si", 0.9387, 0.5835, 0.4799], ["Si", 0.1135, 0.2623, 0.5071], ["Si", 0.2104, 0.3243, 0.3995], ["Si", 0.9975, 0.8443, 0.7746], ["O", 0.0999, 0.3459, 0.8622], ["Si", 0.3995, 0.1155, 0.6113], ["Si", 0.6545, 0.4761, 0.4532], ["O", 0.3169, 0.1849, 0.761], ["O", 0.5881, 0.7419, 0.8226], ["Si", 0.9463, 0.9314, 0.6764], ["O", 0.8572, 0.1189, 0.3144], ["Si", 0.6194, 0.1343, 0.2473], ["Si", 0.2987, 0.9776, 0.2668], ["O", 0.0821, 0.577, 0.4775], ["O", 0.0259, 0.1017, 0.5232], ["O", 0.5349, 0.0914, 0.4714], ["O", 0.2033, 0.8124, 0.286], ["O", 0.4418, 0.6643, 0.7126], ["Si", 0.2447, 0.7006, 0.4839], ["O", 0.1809, 0.4655, 0.675], ["Si", 0.737, 0.8716, 0.8045], ["O", 0.4292, 0.2433, 0.5732], ["O", 0.6375, 0.4982, 0.394], ["O", 0.2403, 0.7014, 0.6591], ["Si", 0.2547, 0.0749, 0.3648], ["Si", 0.7011, 0.6423, 0.3625], ["O", 0.1202, 0.9216, 0.3732], ["Si", 0.0843, 0.78, 0.2429], ["Si", 0.8713, 0.4802, 0.5837], ["Si", 0.7704, 0.7246, 0.2593], ["Si", 0.149, 0.5047, 0.8471], ["O", 0.3714, 0.4554, 0.411], ["O", 0.005, 0.4916, 0.6124], ["O", 0.0818, 0.6586, 0.2084], ["O", 0.5447, 0.8785, 0.5787], ["O", 0.0184, 0.3187, 0.534], ["O", 0.6526, 0.2625, 0.2092], ["O", 0.7863, 0.8732, 0.5126], ["O", 0.7836, 0.1377, 0.4901], ["O", 0.037, 0.9068, 0.7185], ["Si", 0.7598, 0.0452, 0.7113], ["Si", 0.4583, 0.7536, 0.8457], ["O", 0.6984, 0.6239, 0.4801], ["O", 0.6458, 0.7442, 0.382], ["Si", 0.4605, 0.0201, 0.8014], ["O", 0.9942, 0.7482, 0.6156], ["Si", 0.8342, 0.0419, 0.2605], ["O", 0.4512, 0.0249, 0.2433], ["O", 0.6025, 0.9446, 0.3374], ["Si", 0.5621, 0.5502, 0.1727], ["Si", 0.6789, 0.7099, 0.5252], ["Si", 0.0936, 0.5486, 0.6632], ["O", 0.1134, 0.9599, 0.8106], ["O", 0.1098, 0.2685, 0.4472], ["O", 0.033, 0.8819, 0.5345], ["O", 0.5181, 0.3558, 0.4815], ["O", 0.869, 0.7399, 0.3673], ["O", 0.3053, 0.1058, 0.4919], ["O", 0.6438, 0.9819, 0.6675], ["O", 0.4416, 0.4438, 0.21], ["O", 0.2812, 0.8585, 0.466], ["O", 0.3732, 0.0699, 0.8365], ["O", 0.9893, 0.5414, 0.7064], ["O", 0.8101, 0.7725, 0.6658], ["Si", 0.6629, 0.0759, 0.4488], ["Si", 0.953, 0.946, 0.5026], ["O", 0.2781, 0.3246, 0.5218], ["O", 0.2146, 0.1979, 0.3709], ["O", 0.3199, 0.6412, 0.4484], ["O", 0.2991, 0.7054, 0.5395], ["O", 0.3195, 0.6027, 0.8486], ["O", 0.1772, 0.948, 0.2236], ["O", 0.6265, 0.1451, 0.8036], ["Si", 0.37, 0.0281, 0.4589], ["O", 0.663, 0.1907, 0.3039], ["O", 0.7905, 0.3299, 0.5554], ["O", 0.5861, 0.2763, 0.729], ["O", 0.5079, 0.818, 0.9021], ["O", 0.4092, 0.0132, 0.7439], ["O", 0.0397, 0.9953, 0.6259], ["Si", 0.5596, 0.8262, 0.3798], ["O", 0.7336, 0.1637, 0.3972], ["O", 0.7051, 0.95, 0.7602], ["O", 0.7928, 0.4561, 0.4565], ["O", 0.0811, 0.5641, 0.889], ["Si", 0.3166, 0.5678, 0.397], ["O", 0.9098, 0.5908, 0.5379], ["O", 0.1718, 0.4376, 0.372], ["O", 0.799, 0.9744, 0.8531], ["O", 0.6766, 0.6165, 0.3025], ["Si", 0.974, 0.544, 0.7658], ["O", 0.5361, 0.097, 0.6089], ["O", 0.7881, 0.202, 0.7245], ["O", 0.3723, 0.0805, 0.402], ["O", 0.0937, 0.5249, 0.7936], ["O", 0.9704, 0.9444, 0.4426], ["O", 0.2572, 0.9732, 0.5929], ["Si", 0.3329, 0.6177, 0.6687], ["O", 0.9775, 0.1149, 0.2279], ["O", 0.8994, 0.0429, 0.6932], ["O", 0.9854, 0.7227, 0.4471], ["Si", 0.4368, 0.7162, 0.5663], ["O", 0.3119, 0.0882, 0.3084], ["Si", 0.7188, 0.1117, 0.3409], ["O", 0.9902, 0.6939, 0.7816], ["H", 0.75, 0.3194, 0.2001], ["H", 0.3555, 0.3676, 0.1967], ["H", 0.035, 0.0712, 0.228], ["H", 0.0237, 0.6318, 0.1792], ["H", 0.8673, 0.0729, 0.851], ["H", 0.6039, 0.8958, 0.9006], ["H", 0.0643, 0.6368, 0.8768], ["H", 0.1575, 0.2963, 0.8567]]}, "definitions": "The barrier for holes is the channel's valence edge less the insulator's, and that for electrons is the insulator's conduction edge less the channel's. By our own rule, the glass's valence edge passes over one filled level for every 20 anions, which in oxides usually puts it 0.2 to 0.7 eV under the highest, and with nitrogen can put it further. Its conduction edge passes over up to as many empty levels that are spread over fewer than ten atoms.", "run_times": ["r²SCAN and HSE06 on the channel in our DFT code, 2 runs (3 to 12 atoms): 22 to 28 s each on 16 vCPUs (AMD EPYC, Intel Xeon).", "melt, quench and vibrations of the glass with PET-MAD, 6 runs (117 atoms): 2,438 to 2,602 s each on 4 vCPUs (AMD EPYC).", "r²SCAN relaxation of the glass in our DFT code, 6 runs (117 atoms): 114 to 294 s each on 16 vCPUs (AMD EPYC, Intel Xeon).", "levels of the glass in our DFT code, once with HSE06 and twice with dielectric-dependent PBE0, 6 runs (117 atoms): 205 to 374 s each on 16 vCPUs (AMD EPYC, Intel Xeon).", "melt and quench of the film with PET-MAD, 16 runs (138 atoms): 1,742 to 2,291 s each on 4 vCPUs (AMD EPYC).", "relaxation of the sheet on the film with PET-MAD and D3, 16 runs (174 atoms): 296 to 808 s each on 4 vCPUs (AMD EPYC, Intel Xeon).", "r²SCAN+rVV10 relaxation of the stack in our DFT code, 16 runs (174 atoms): 62 to 359 s each on 16 vCPUs (AMD EPYC, Intel Xeon)."]}